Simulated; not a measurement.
{"formula": "AgAt", "space_group": "F-43m", "property": "refractive index and optical absorption", "method": {"name": "r²SCAN+rVV10 by independent particles, moved to HSE06's gap, without excitons, local fields, phonons or spin–orbit coupling", "program": "dft", "known_error": "In our test on PbTe, whose gap spin–orbit coupling nearly closes, this method falsely made it a solar cell of 28% efficiency."}, "notes": ["The onsets share the error of HSE06's gap. We have no test against measurement on compounds of Po or At, and in our tests on 56 of Tl, Pb or Bi, HSE06 without spin–orbit coupling missed the measured gap by 0.5 eV on average, and was usually too wide.", "The remaining notes are on the crystal's structure and ground state.", "Nearly all the compounds of At from which the hull is built are copies of like elements' compounds, so a missing competing phase is likelier than usual.", "Spin–orbit coupling, left out unless a result names it, is strong in At. In our r²SCAN tests it raised four astatides' formation energies by 0.2 eV per At atom, lowered KAtF₄'s by as much, and narrowed the astatides' gaps by up to 0.9 eV.", "The ground state's two gaps alone don't show whether spin–orbit coupling has inverted the bands.", "With spin–orbit coupling a gap in r²SCAN+rVV10 is usually too narrow, unless the bands are inverted, so it needn't be nearer the real one than the gap without."], "caution": "Some of these results are doubtful; see the notes after them.", "values": {"refractive_index_at_long_wavelengths": 2.39, "electronic_permittivity": 5.73, "refractive_index_at_589_nm": 2.54, "abbe_number": null, "onset_of_direct_absorption_at_1_per_μm_eV": 1.45, "onset_above_band_gap_eV": 0.02, "onset_of_direct_absorption_at_10_per_μm_eV": 2.82, "direct_absorption_at_589_nm_per_μm": 6.2, "efficiency_of_an_ideal_solar_cell_0.5_μm_thick_by_direct_absorption_percent": 31.8}, "structure": {"cell": {"a": 6.697}, "sites": [["Ag", "4a", 0, 0, 0], ["At", "4c", 0.25, 0.25, 0.25]], "relaxed_in": "r²SCAN+rVV10", "starting_structure": "a guess, made by putting other elements into another crystal's structure, with its cell estimated from like compounds, by learned potentials and a fit to DFT's volumes"}, "ground_state": {"method": "r²SCAN+rVV10", "program": "dft", "energy_above_hull_meV_per_atom": 60, "magnetic_order": "none"}, "notes_on_the_results": {"notes": ["Spin–orbit coupling takes much of HSE06's gap, so this spectrum, which lacks it, may be far from the real one.", "Every transition is moved up by 0.61 eV, which makes the least direct gap 1.43 eV, as in HSE06. That is also its band gap.", "The transition across r²SCAN+rVV10's least direct gap, at Γ, is allowed: its Kane energy 2|p|²/m is 7.51 eV, as a mean over polarisations. That is summed over the 3 transitions within about 0.03 eV of the lowest.", "Up to 8 eV, the mean ε₂, smoothed by 0.1 eV, has peaks of 4.8 at 4.0 eV, 8.5 at 6.0 eV and 8.4 at 7.2 eV.", "Light of 589 nm lies above the direct gap, so the index there is the real part of a complex one, which we haven't tested and which can change fast with the wavelength. The index doesn't rise from 656 nm to 486, where it is 2.56 and 2.53, so it has no Abbe number.", "Sunlight (AM1.5G) offers 31.7 mA/cm² above the band gap of 1.43 eV, of which a film 500 nm thick on a mirror, with no reflection at its front, absorbs 30.6. With only the radiative loss of a perfect absorber with that gap, a film's efficiency would be 31.8%.", "Spin–orbit coupling, which is left out, narrows the least direct gap by 0.87 eV, and may move the onsets by as much. The absorption at 589 nm could then be much stronger. A solar cell's efficiency could be far from this one.", "Spin–orbit coupling may invert these bands, which would make this spectrum's edge false.", "The remaining notes are on the crystal's structure and ground state.", "The crystal lies 60 meV per atom above another structure of this formula, one built by analogy with a form of AgI, in space group P6_3mc.", "At its size, the gap in r²SCAN+rVV10 is typically 20 to 40% too narrow, by our tests, and can be under half the real one."]}, "run_times": {"this_property": ["HSE06 single point (2 atoms, 6×6×6 k-mesh): 12 s on 16 vCPUs (Intel Xeon).", "r²SCAN+rVV10 single point with independent-particle optics, 2 runs (2 atoms, 432 k-points): 9 s (1 k-point for the optics, 5 empty bands) and 23 s (14 empty bands, k·p interpolation between the k-points) on 4 vCPUs (Intel Xeon).", "Together these used 5.3 vCPU-minutes."]}}